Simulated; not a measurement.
{"formula": "Ba2Te3", "space_group": "P-1", "property": "electric field gradients and quadrupole couplings", "method": {"name": "r²SCAN+rVV10", "program": "dft", "known_error": "In our tests on 74 crystals, 83 quadrupole couplings of various elements lay typically 10% from the measured ones, and within 25% four times in five, though small ones can be far off."}, "notes": ["The gradients are for atoms at rest. Vzz is the tensor's principal value of largest size. A coupling is the size of eQVzz/h, for the isotope's tabulated quadrupole moment Q (Stone, IAEA, INDC(NDS)-0833, 2021). A site's number counts its element's sites in the structure's order.", "Spin–orbit coupling is left out, which can move the gradients at and beside Te. In our tests it moved some heavy elements' by next to nothing, and Bi's in Bi₂Se₃ by over half.", "The remaining notes are on the crystal's structure and ground state.", "Without spin–orbit coupling, a narrow gap in r²SCAN+rVV10 of a compound of Sb, Te, Hg or Tl can be too wide as well as too narrow."], "values": {"sites": {"Ba": {"Vzz_1e21_V_per_m2": 5.47, "asymmetry": 0.24, "Vzz_axis": "at 56° to its shortest bond (to Te)", "isotope": "137Ba", "quadrupole_coupling_size_MHz": 31.2, "highest_NQR_line_MHz": 15.8}, "Te1": {"Vzz_1e21_V_per_m2": 94.7, "asymmetry": 0.06}, "Te2": {"Vzz_1e21_V_per_m2": 35.8, "asymmetry": 0.12}}}, "structure": {"cell": {"a": 5.289, "b": 5.881, "c": 7.133, "alpha": 84.03, "beta": 78.66, "gamma": 73.53}, "sites": [["Ba", "2i", 0.3325, 0.2874, 0.2334], ["Te", "1a", 0, 0, 0], ["Te", "2i", 0.3014, 0.3077, 0.7226]], "relaxed_in": "r²SCAN+rVV10", "starting_structure": "a calculated one from the Alexandria database"}, "ground_state": {"method": "r²SCAN+rVV10", "program": "dft", "energy_above_hull_meV_per_atom": 72, "magnetic_order": "none"}, "run_times": {"this_property": ["r²SCAN+rVV10 single point with electric field gradients (5 atoms, 210 k-points): 8 s on 16 vCPUs (AMD EPYC)."]}}